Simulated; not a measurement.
{"formula": "V2O5", "space_group": "Cmcm", "property": "Seebeck coefficient against doping and temperature", "of": {"carriers": "electrons"}, "method": {"name": "Boltzmann equation at a constant relaxation time, on r²SCAN's bands with spin–orbit coupling and without rVV10", "program": "The DFT code and BoltzTraP2 26.3.1", "known_error": "In our only tests with gaps over 1 eV in r²SCAN, on three oxides and TiCoSb, whose gaps reach 2.2 eV, it fell short of all 14 measured coefficients, typically by a third. Our checks add no k-points between the lines that a note describes, so a value can occasionally be off by several times what they show, above all where many bands cross near an edge, as in a supercell."}, "notes": ["Each mass is that of one parabolic band with as many electrons and the same conductivity or Seebeck coefficient.", "While one sign of carrier conducts, the coefficient depends on how the relaxation time changes with energy, and not on its length. The second set of values has scattering in proportion to the density of states, which in doped crystals missed measurements by more, nearly always falling short, and sometimes had the wrong sign.", "Doping only moves the Fermi level in the static crystal's bands, which is crude at 10²¹ per cm³. Phonon drag and polarons are left out, and whether the crystal can be so doped or so heated isn't calculated.", "The remaining notes are on the crystal's structure and ground state.", "In our tests on thirteen oxides of pentavalent V, the gap in r²SCAN was from 13% narrower than the measured one to 30% wider, and more often wider."], "caution": "Some of these results are doubtful; see the notes after them.", "structure": {"cell": {"a": 3.529, "b": 9.737, "c": 11.371}, "sites": [["V", "8f", 0, 0.2031, 0.1047], ["O", "4c", 0, 0.2706, 0.25], ["O", "8f", 0, 0.0433, 0.1197], ["O", "8f", 0, 0.2506, 0.5682]], "relaxed_in": "r²SCAN+rVV10", "starting_structure": "a calculated one from the Alexandria database"}, "values": {"net_doping_per_cm3": [1e+18, 1e+19, 1e+20, 1e+21], "seebeck_coefficient_microvolt_per_K": {"300 K": [-690, -491, -296, -114], "600 K": [-760, -562, -364, -169], "900 K": [-793, -595, -396, -199]}, "seebeck_coefficient_with_scattering_by_density_of_states_microvolt_per_K": {"300 K": [-641, -443, -250, -88], "600 K": [-726, -528, -331, -142], "900 K": [-768, -570, -372, -178]}, "seebeck_coefficient_by_axis_microvolt_per_K": {"a": {"300 K": [-693, -495, -299, -119], "600 K": [-770, -571, -373, -180], "900 K": [-804, -605, -407, -210]}, "b": {"300 K": [-624, -426, -228, -45], "600 K": [-693, -494, -296, -104], "900 K": [-733, -535, -337, -141]}, "c": {"300 K": [-689, -491, -294, null], "600 K": [null, null, null, null], "900 K": [null, null, null, null]}}, "conductivity_over_relaxation_time_1e18_per_ohm_m_s": {"300 K": [0.0079, 0.079, 0.78, 7.0], "600 K": [0.0065, 0.064, 0.64, 5.9], "900 K": [0.0054, 0.054, 0.53, 4.9]}, "conductivity_over_relaxation_time_by_axis_1e18_per_ohm_m_s": {"a": {"300 K": [0.014, 0.14, 1.4, 13], "600 K": [0.012, 0.12, 1.2, 12], "900 K": [0.011, 0.11, 1.1, 10]}, "b": {"300 K": [0.00071, 0.007, 0.065, 0.32], "600 K": [0.00033, 0.0033, 0.032, 0.22], "900 K": [0.00021, 0.002, 0.02, 0.15]}, "c": {"300 K": [0.0085, 0.085, 0.84, null], "600 K": [null, null, null, null], "900 K": [null, null, null, null]}}, "fermi_level_above_the_conduction_band_bottom_eV": {"300 K": [-0.14, -0.08, -0.02, 0.06], "600 K": [-0.34, -0.23, -0.1, 0.03], "900 K": [-0.56, -0.39, -0.21, -0.01]}, "conductivity_mass_in_electron_masses": {"300 K": [3.6, 3.6, 3.6, 4.0], "600 K": [4.4, 4.4, 4.4, 4.8], "900 K": [5.3, 5.3, 5.3, 5.7]}, "seebeck_mass_in_electron_masses": {"300 K": [4.6, 4.6, 4.6, 4.2], "600 K": [3.9, 3.9, 3.9, 3.6], "900 K": [3.4, 3.4, 3.4, 3.2]}, "highest_power_factor_over_relaxation_time_1e10_W_per_m_K2_s": {"300 K": 10, "600 K": 17, "900 K": 20}, "doping_at_that_power_factor_per_cm3": {"300 K": 5e+20, "600 K": 9e+20, "900 K": 1e+21}, "seebeck_coefficient_at_that_power_factor_microvolt_per_K": {"300 K": -162, "600 K": -178, "900 K": -199}, "gap_of_these_bands_eV": 2.49}, "ground_state": {"method": "r²SCAN+rVV10", "program": "dft", "energy_above_hull_meV_per_atom": 58, "magnetic_order": "none"}, "notes_on_the_results": {"notes": ["The bands have a gap of 2.49 eV, against a gap of 2.49 eV without spin–orbit coupling.", "Within 0.3 eV of their bottom, the conduction bands have minima at the zone-boundary point k = (0, 1, 0) (one valley). Here k is in the reciprocal axes of the conventional cell. Valleys with a barrier of under 15 meV between them count as one. Where two bands cross, the interpolation can make the crossing look like a valley.", "The sums count the calculated bands' states within 1.2 eV of the band edges, with BoltzTraP2's limit on the Fermi function's argument (fd._FD_XMAX) set to 60. For the second set, our script finds the mean squared velocity at each energy in bins of 0.005 meV, on up to eight randomly shifted k-meshes.", "BoltzTraP2 interpolated the bands from 963 k-points that symmetry leaves distinct, and misses further points near the edges by about 1 meV. The crystal's lattice planes lie up to 11.4 Å apart, so each k-point near a band edge was put on a line of 16 across the zone, at right angles to those planes. As a check, the sums were repeated with lines of half as many, and with a Fourier series that is smoother from one line to the next, each time with other random shifts. That changes the given tables of Seebeck coefficients and conductivities by 5% or less, with a coefficient's size taken as at least 86 μV/K and at most 500. Any that it changes by over 5%, or doesn't give, is null, as is an axis's coefficient wherever its conductivity is. So is any mass or power factor that rests on one, or itself changes by over 10%, or whose best doping isn't settled.", "The values without an axis are for grains of all orientations side by side. It can conduct under 5% as well along b as it does at best, so the coefficient there is of little use.", "The highest power factor is sought among the dopings of 10¹⁷ to 10²¹ per cm³ that give the coefficient the carriers' own sign, and leave the Fermi level within 0.5 eV of the gap. At 900 K it is still rising at one of those limits.", "The remaining notes are on the crystal's structure and ground state.", "The crystal lies 58 meV per atom above another structure of this formula, one from our own calculations in space group P4/n.", "Another structure of this formula, a measured one (COD 2020756) in space group Pmmn, lies 44 meV per atom below the crystal."]}, "run_times": {"this_property": ["r²SCAN single point, 2 runs (14 atoms): 4 s (48 k-points) and 14 s (192 k-points) on 4 vCPUs (AMD EPYC).", "r²SCAN single point with band energies, 4 runs (14 atoms, 48 k-points): from 6 s (bands at 10 k-points) to 15 s (bands at 77 k-points) on 4 vCPUs (AMD EPYC), summing to 40 s.", "r²SCAN+SOC single point with band energies, 2 runs (14 atoms, 48 k-points): 13 s (bands at 50 k-points) and 33 s (bands at 195 k-points) on 16 vCPUs (AMD EPYC).", "r²SCAN+SOC single point with band energies, 4 runs (14 atoms, 48 k-points, bands at 191 k-points): 37 to 71 s each on 16 vCPUs (Intel Xeon), summing to 3.3 min.", "BoltzTraP2, band interpolation and Boltzmann transport, 3 runs (14 atoms, 16 bands): from 35 s (535 irreducible k-points) to 49 s (963 irreducible k-points) on 4 vCPUs (AMD EPYC), summing to 2.1 min.", "BoltzTraP2, band interpolation and search for valleys (14 atoms, 16 bands, 205 irreducible k-points): 3 s on 4 vCPUs (AMD EPYC).", "Together these used 78 vCPU-minutes."]}}